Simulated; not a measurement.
{"material": "amorphous Sb₁₈Ge₁₇Te₆₅", "nominal_atomic_percent": {"Ge": 17.0, "Sb": 18.0, "Te": 65.0}, "how_its_cells_were_made": "A learned potential (a NEP) cooled 6 melts of about 100 atoms (starting temperature 1200 K) at 0.7 to 6.3 K/ps, under 0.3 GPa, and another, PET-MAD, annealed them. VASP, in r²SCAN+rVV10 without spin, then relaxed each glass's atoms and volume at 0 K. The melts were cooled under a load, which was chosen to bring six trial glasses near their measured densities. So fast a quench leaves more disorder than a real glass has, and the composition may really crystallise or unmix.", "cell": "Number 6 of 6. One cell's values scatter about the glass's.", "atoms_in_the_cell": {"Ge": 17, "Sb": 18, "Te": 65}, "structure": {"method": "A learned potential's quench, last relaxed in r²SCAN+rVV10 by our DFT code.", "cubic_cell_side_angstrom": 15.177, "positions_angstrom": {"Ge": [[14.65, 0.21, 4.25], [14.5, 7.01, 9.46], [8.89, 2.41, 13.14], [9.94, 11.09, 4.63], [8.75, 12.03, 1.77], [6.54, 8.21, 13.32], [4.43, 5.47, 5.25], [14.98, 12.62, 11.94], [1.55, 13.9, 14.54], [4.35, 4.38, 8.46], [0.38, 11.23, 9.79], [7.51, 3.68, 11.46], [14.43, 2.7, 4.95], [13.73, 14.06, 7.64], [11.44, 11.99, 13.29], [5.25, 8.04, 8.36], [10.29, 5.53, 14.63]], "Sb": [[0.89, 3.28, 8.31], [3.71, 13.6, 1.82], [3.78, 13.53, 11.26], [7.8, 12.18, 7.37], [1.98, 4.8, 11.87], [6.83, 0.21, 9.8], [11.39, 9.46, 0.86], [7.27, 13.58, 13.44], [1.11, 4.01, 1.14], [6.7, 8.68, 4.86], [5.98, 5.32, 1.65], [2.29, 12.87, 6.29], [11.55, 5.87, 4.03], [5.24, 4.68, 14.05], [9.32, 1.64, 2.02], [11.05, 1.29, 7.91], [8.35, 4.59, 7.61], [3.35, 1.59, 4.89]], "Te": [[7.49, 12.01, 4.49], [6.71, 12.58, 10.68], [5.05, 0.13, 13.19], [3.97, 9.03, 10.4], [11.28, 3.26, 13.77], [11.77, 14.45, 14.1], [7.14, 5.86, 4.83], [12.9, 8.39, 3.46], [2.93, 11.12, 8.92], [7.55, 9.04, 7.58], [6.2, 2.66, 7.52], [14.81, 5.76, 14.64], [13.02, 5.33, 10.84], [11.35, 12.26, 2.76], [4.25, 15.02, 8.75], [1.59, 3.96, 5.36], [1.69, 0.84, 2.76], [6.15, 5.96, 9.67], [0.7, 8.13, 0.4], [2.89, 3.06, 14.26], [4.46, 13.65, 4.7], [9.28, 10.94, 14.46], [0.41, 7.73, 3.09], [3.56, 6.27, 2.72], [1.68, 5.99, 8.95], [12.94, 14.88, 9.92], [1.99, 11.37, 2.11], [7.87, 14.48, 1.19], [1.19, 14.98, 12.01], [14.85, 9.01, 11.05], [8.42, 15.04, 7.46], [11.75, 7.54, 13.91], [9.42, 15.15, 12.22], [0.56, 11.55, 4.53], [8.25, 5.97, 12.92], [3.82, 8.0, 6.15], [7.45, 2.56, 0.13], [4.08, 7.11, 13.33], [14.15, 11.47, 7.5], [14.03, 13.44, 0.55], [10.93, 7.17, 7.46], [7.57, 2.23, 4.17], [9.67, 3.47, 9.9], [9.52, 8.65, 3.84], [13.26, 0.82, 1.7], [13.39, 3.51, 7.26], [10.57, 7.44, 10.16], [1.91, 11.53, 13.31], [5.04, 2.3, 2.72], [10.09, 3.09, 5.74], [12.03, 14.81, 5.78], [4.54, 9.27, 1.8], [13.66, 7.69, 7.09], [13.43, 10.6, 14.32], [13.32, 4.0, 2.92], [3.61, 2.87, 10.61], [9.3, 9.84, 10.69], [0.83, 0.13, 6.87], [10.48, 11.34, 7.16], [14.82, 3.19, 11.13], [5.6, 11.68, 0.66], [9.57, 5.35, 1.99], [11.18, 11.9, 10.69], [14.72, 2.13, 14.88], [6.93, 8.02, 0.88]]}}, "density": {"method": "The volume that VASP's r²SCAN+rVV10 gave after the learned potential's quench.", "known_error": "It was about 4% under the measured density in 32 chalcogenide glasses and films.", "g_per_cm3": 5.57}, "thermal_conductivity": {"method": "Calculated by the harmonic theory of Allen and Feldman, in r²SCAN+rVV10 without spin, by our plane-wave PAW DFT code. That relaxed the cell's atoms again at its volume, to 0.003 eV/Å, and found its force constants by perturbation theory, at 300 eV and Γ. They were interpolated to 4×4×4 wavevectors, with the long-ranged forces of the Born charges. A mode's diffusivity sums its couplings to the others by the heat flux, and we gave that sum's delta function a Gaussian's standard deviation of 0.28 meV, which is four spacings of the lower half of the modes. The modes have Bose–Einstein statistics, and the structure is frozen at every temperature. Anharmonicity, the long free paths of sound waves, any electrons' heat and a film's interfaces are left out.", "known_error": "It usually reads low, and it failed its check on changes. For about 35 chalcogenide glasses and films at room temperature, it gave a median of about 0.75 of the measured value, and 0.6 to 1.15 for eight in ten. Most bulk selenides read about 0.7, as did Ge₂Sb₂Te₅, the best-measured film, while one laboratory's films and two Te-rich glasses mostly read high. It followed the changes among bulk Ge–Ga–Se glasses, but among like tellurides it did worse than assuming none. Other temperatures are unchecked, and many such glasses soften or crystallise below 600 K.", "at_300_k_w_per_m_k": 0.139, "along_x_y_and_z_at_300_k_w_per_m_k": [0.139, 0.148, 0.132], "by_temperature_w_per_m_k": {"100 K": 0.131, "150 K": 0.136, "200 K": 0.138, "250 K": 0.139, "300 K": 0.139, "400 K": 0.14, "500 K": 0.14, "600 K": 0.14}}, "dielectric_response": {"method": "Perturbation theory in r²SCAN+rVV10 by our DFT code, on one shifted k-point, with the ions' part from the harmonic modes at Γ. One soft mode can dominate that part in a cell.", "known_error": "These weren't checked against measurements, and defect levels in a quenched cell's gap can inflate them. In 99 chalcogenide cells the electronic constant was a median 6% above that of a method in VASP, and the static one 9%. In this cell, the program warned that the k-points may be too few for this response.", "electronic_dielectric_constant": 17.7, "static_dielectric_constant": 38.0, "mean_born_charges_e": {"Ge": 2.05, "Sb": 3.48, "Te": -1.5}}, "notes_on_the_results": {"remarks": ["3 of the 6 melts showed Bragg peaks at first, and ended amorphous only when cooled again, faster."]}, "run_times": ["r²SCAN+rVV10 relaxation, perturbation theory with a field and Allen–Feldman sums in our DFT code (100 atoms): 3,622 s on 16 vCPUs (AMD EPYC)."]}